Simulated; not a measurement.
{"material": "A free film of polar orthorhombic (Pca2₁) Hf0.5Zr0.5O2 with (101) faces, 8 layers of cations thick, at its crystal's own lattice, with 2 × (O replaced by 2 F) on each face of the cell", "series": ["A free film of polar orthorhombic (Pca2₁) Hf0.5Zr0.5O2 with (101) faces, 8 layers of cations thick, at its crystal's own lattice, with both faces ended alike. What changes is the ending.", "A free film of a compound in the phase polar orthorhombic (Pca2₁) with (101) faces, 8 layers of cations thick, at its crystal's own lattice, with 2 × (O replaced by 2 F) on each face of the cell. What changes is the compound.", "A free film of Hf0.5Zr0.5O2 with faces that come from the fluorite cube's {110}, 8 layers of cations thick, at its crystal's own lattice, with 2 × (O replaced by 2 F) on each face of the cell. What changes is the phase and its face.", "A free film of polar orthorhombic (Pca2₁) Hf0.5Zr0.5O2 with (101) faces, 8 layers of cations thick, at its crystal's own lattice, with n × (O replaced by 2 F) on each face of the cell. What changes is the number n."], "method": "Plane-wave PAW DFT in VASP 6.6.1, with static nuclei and a 600 eV cutoff, on a neutral periodic film of Zr8Hf8O28F8 with 14 Å of vacuum and a dipole correction. It was cut from the crystal's r²SCAN+rVV10 structure (indexed on a cell of 5.248, 5.039 and 5.061 Å at 90.0°, 90.2° and 90.0°), with a face of 5.039 × 7.304 Å at 90.0°. Hf and Zr fill alternate planes, which cross the film. Energies are on a 2×1 k-mesh that is shifted off Γ. Levels are on a 2×2 one with Γ, which can miss a band's edge, and so are HSE06's energies, as differences from r²SCAN+rVV10's. One-shot HSE06 is HSE06's energy and levels on r²SCAN+rVV10's orbitals, without self-consistency. There is no vibrational energy, substrate or electrode. The learned potential PET-MAD, with an electrostatic term of ours, relaxed 1384 arrangements of a face on 2 cuts of the crystal, with the inside held, and then 58 whole films. It also relaxed 3 starts made from the forms that like films take at another thickness or strain, in a smaller cell or in a like compound, or from its own with Hf and Zr exchanged. This film comes from such a start. With steps from PET-MAD, r²SCAN+rVV10 relaxed 10 structures, and this is the lowest that keeps the phase. The others ended +0.10, +0.25, +0.36, +0.36, +0.39, -0.44, +0.44, +0.44 and -0.78 eV from it. No larger cell was searched, and no other phase unless this film or a like one fell into it. Every atom was free, with no symmetry. The other functionals' values are single points on that structure and on its crystal's. By our own marks, a film keeps its phase if at most a twentieth of its middle layers' bonds break, as few are new, and as vectors they lie within 0.35 Å of the crystal's on average. A bond that moves by over 1.2 Å counts as broken.", "known_errors": ["We have no measured energy for this sort of ending.", "The crystals' ionisation energies in HSE06, one-shot or self-consistent, against 9 from photoemission on oxides and GaN: 7% off on average (our mark is 10%), and 3 are too large in size; the changes between them are 71% off (mark 50%), and 24 of 27 go the right way. This missed our marks.", "A search with twice the effort, from another seed, found a lower form, by over 0.02 J/m², in 3 of 34 films with an ending or moved ions that keep their phase. The largest gain was 0.09 J/m², or 8% of their mean surface energy.", "The records give the forms so found, but a film with no such start may have missed as much.", "In PBEsol, Quantum ESPRESSO's energies for each area differ from VASP's by 1.1% on average, in 82 of our bare films.", "On average over the 306 of our bare Hf0.5Zr0.5O2 films that had both, one-shot HSE06 differs from self-consistent HSE06 by 0.2% in the energy for each area, +0.05 eV (+0.6%) in the ionisation energy and +0.13 eV (+2.4%) in the gap."], "doubts": ["Some of these results are doubtful; see the notes after them."], "thickness_at_the_crystal's_density_nm": 1.45, "r²SCAN+rVV10_phase": "Of the 81 bonds that its middle has as cut, it has broken 0, and it has made 0 new. As vectors they lie 0.27 Å from the crystal's. The coordination there is 6.4. So it keeps its phase. It is only metastable, as another film that was found lies 0.78 eV a cell (49 meV per cation) lower in r²SCAN+rVV10, at the same lattice. Of the 81 bonds that that one's middle has as cut, it has broken 15, and it has made 9 new. As vectors they lie 0.70 Å from the crystal's. The coordination there is 6.6. So it has left its phase, as it was cut. Of the compound's crystals that we calculated, each turned and strained to fit, the nearest to its middle is polar orthorhombic (Pca2₁), with the atoms a root-mean-square 0.09 Å off, and the next is tetragonal (P4₂/nmc), at 0.35 Å. So it may be the same phase turned or shifted.", "energies": {"about": "The film's energy over that of its crystal and the gases, for the area of its two faces, so it's their mean. The cell takes up 8 HF and gives off 4 H2O, as free molecules at 0 K.", "excess_energy_J_per_m2": {"r²SCAN+rVV10": -0.171, "r²SCAN": -0.375, "PBEsol": -0.275, "LDA": -0.251, "one-shot HSE06": -0.378}, "the_compound's_usual_phase": "monoclinic (P2₁/c)", "the_film's_energy_over_that_phase's_crystal_and_the_gases_meV_per_cation": {"r²SCAN+rVV10": -10.5, "r²SCAN": -53.2, "PBEsol": -23.9, "LDA": -28.7, "one-shot HSE06": -42.4}, "its_own_crystal's_part_of_that_meV_per_cation": {"r²SCAN+rVV10": 38.7, "r²SCAN": 54.6, "PBEsol": 55.2, "LDA": 43.3, "one-shot HSE06": 66.1}, "coverage": "5.43 × (O replaced by 2 F) per nm²", "energy_of_the_change_from_the_bare_film_eV": {"for": "each (O replaced by 2 F)", "r²SCAN+rVV10": -2.732, "r²SCAN": -2.672, "PBEsol": -2.42, "LDA": -2.649, "one-shot HSE06": -2.505, "methods_agree_on_the_sign": "yes"}}, "r²SCAN+rVV10_stress": {"about": "The film's stress beyond its crystal's, as the mean of its two faces. It's positive where a face would shrink, and x is along the cell's first axis.", "excess_stress_N_per_m": {"xx": -2.34, "yy": -1.76, "xy": -0.15}}, "r²SCAN+rVV10_polarisation": {"the_crystal's_bound_charge_by_formal_charges": "0.87 e on each face of the cell (38 μC/cm²), positive on the bottom", "cations'_mean_shift_against_the_anions_along_x_y_and_the_normal_A": {"in_the_crystal": [0.0, -0.211, -0.197], "in_the_film's_middle": [-0.016, -0.148, -0.05]}, "about_that_shift": "The film's is the crystal's, plus the mean change in each middle cation's offset from the centre of the 8 anions that are its nearest in the unstrained crystal.", "that_shift_in_the_middle_along_the_crystal's_as_percent_of_it": 49}, "levels_eV": {"the_top's_vacuum_over_the_bottom's": {"r²SCAN+rVV10": 1.03, "r²SCAN": 1.03, "PBEsol": 0.93, "LDA": 0.94}, "about_the_edges": "Against the vacuum beside each face. The film's own edges are its last filled and first empty levels, wherever in the film they lie. The crystal's edges are those of the bulk, placed by the mean potential at the middle layers' cations, so they leave out surface states and confinement.", "the_film's_own_edges": {"r²SCAN+rVV10": {"top": {"ionisation_energy": 9.59, "electron_affinity": 5.51}, "bottom": {"ionisation_energy": 8.57, "electron_affinity": 4.49}, "gap": 4.08}, "one-shot HSE06": {"top": {"ionisation_energy": 10.34, "electron_affinity": 5.01}, "bottom": {"ionisation_energy": 9.32, "electron_affinity": 3.98}, "gap": 5.33}}, "the_crystal's_edges": {"r²SCAN+rVV10": {"top": {"ionisation_energy": 9.7, "electron_affinity": 5.2}, "bottom": {"ionisation_energy": 8.68, "electron_affinity": 4.17}, "gap": 4.5}, "one-shot HSE06": {"top": {"ionisation_energy": 10.45, "electron_affinity": 4.73}, "bottom": {"ionisation_energy": 9.43, "electron_affinity": 3.7}, "gap": 5.72}}, "change_in_the_crystal's_ionisation_energy_from_the_bare_film_as_the_faces'_mean": {"r²SCAN+rVV10": 2.53, "one-shot HSE06": 2.53, "methods_agree_on_the_sign": "yes"}}, "r²SCAN+rVV10_structure": {"about": "Coordinations are Hoppe's effective ones, with their weighted bond lengths. An anion's charge is Bader's, with its hydrogens'. A face's anions are those down to 1.2 Å under its outer layer of cations.", "space_group_within_0.05_A": "P1", "its_cut_leaves_two_like_faces": false, "the_crystal": {"coordination": 6.8, "bond_A": 2.139, "bader_charge_e": 2.67, "anions": ["4 O on 3 cations at 2.11 Å, -1.33 e", "4 O on 4 cations at 2.18 Å, -1.34 e"]}, "layers_of_cations_from_the_top": {"coordination": [5.3, 6.8, 6.2, 6.3, 6.6, 6.4, 6.8, 5.4], "bond_A": [2.023, 2.148, 2.116, 2.126, 2.13, 2.12, 2.135, 2.036], "bader_charge_e": [2.72, 2.7, 2.67, 2.67, 2.67, 2.67, 2.69, 2.69]}, "spacings_between_them_A": [1.742, 1.874, 1.797, 1.865, 1.815, 1.751, 1.872], "their_changes_from_the_crystal's_percent": [-4.2, 3.0, -1.1, 2.5, -0.2, -3.7, 2.9], "each_face's_anions_and_any_foreign_ones_inside": {"top": ["2 F on 1 cation at 1.89 Å, -0.67 e", "2 F on 2 cations at 2.15 Å, -0.76 e", "2 O on 3 cations at 2.06 Å, -1.30 e"], "bottom": ["2 F on 1 cation at 1.89 Å, -0.67 e", "1 F on 2 cations at 2.16 Å, -0.78 e", "1 F on 3 cations at 2.29 Å, -0.79 e", "2 O on 3 cations at 2.08 Å, -1.29 e"]}, "cell_A": [[5.039, 0.0, 0.0], [0.0, 7.304, 0.0], [0.0, 0.0, 30.4]], "fractional_positions": {"F": "0.6459 0.7332 0.7702; 0.8615 0.2168 0.7690; 0.1197 0.9113 0.7199; 0.4357 0.4447 0.7195; 0.4639 0.2674 0.2953; 0.9105 0.4151 0.2941; 0.1365 0.0703 0.2404; 0.3214 0.5242 0.2298", "Zr": "0.7721 0.7722 0.7124; 0.2871 0.0028 0.6536; 0.7371 0.2576 0.5889; 0.2482 0.5216 0.5317; 0.7245 0.7777 0.4693; 0.2501 0.0308 0.4082; 0.7516 0.2934 0.3566; 0.2657 0.5604 0.2906", "Hf": "0.7546 0.2747 0.7110; 0.2381 0.4951 0.6553; 0.7451 0.7353 0.5967; 0.2484 0.9934 0.5356; 0.7197 0.2457 0.4753; 0.2552 0.5077 0.4170; 0.7216 0.7598 0.3534; 0.2754 0.0043 0.2963", "O": "0.9458 0.5252 0.7019; 0.5950 0.0221 0.6994; 0.0606 0.2210 0.6705; 0.5096 0.7122 0.6598; 0.5275 0.2880 0.6463; 0.0155 0.7905 0.6448; 0.9796 0.4768 0.6042; 0.5342 0.9790 0.5974; 0.0507 0.0811 0.5895; 0.4847 0.5253 0.5863; 0.0282 0.7487 0.5488; 0.4722 0.2351 0.5351; 0.5127 0.7794 0.5272; 0.9516 0.3356 0.5254; 0.9436 0.0050 0.4901; 0.5137 0.4974 0.4755; 0.0386 0.6053 0.4676; 0.4545 0.0287 0.4671; 0.0052 0.2597 0.4248; 0.4586 0.7541 0.4129; 0.5044 0.2840 0.4102; 0.9289 0.8717 0.4065; 0.9505 0.5326 0.3731; 0.5323 0.0184 0.3548; 0.4713 0.5261 0.3490; 0.0577 0.1272 0.3443; 0.0339 0.7840 0.3094; 0.5190 0.7844 0.2909"}}, "notes_on_the_results": {"doubts": ["By formal charges, the crystal's polarisation and any moved ions leave over 11 μC/cm² on each face. So its energy and stress include those of the field and the changed polarisation throughout it, and aren't its faces' own.", "Any faces with which it leaves its phase are passed over, so its faces needn't be those that it has at other thicknesses.", "The bare film that its change counts from is only metastable, 0.21 J/m² over one that has left the phase, in r²SCAN+rVV10.", "No barrier towards the lower film was calculated, so this one may only rest on a shoulder on the way there."]}, "run_times": ["a crystal's r²SCAN+rVV10 relaxation in VASP, with steps from PET-MAD, 5 runs (12 to 24 atoms): 246 to 776 s each on 16 vCPUs (AMD EPYC, Intel Xeon).", "a search of the faces with the learned potential PET-MAD, 6 runs (48 to 52 atoms): 222 to 415 s each on 16 vCPUs (AMD EPYC, Intel Xeon).", "a film's r²SCAN+rVV10 relaxation in VASP, with steps from PET-MAD, 15 runs (48 to 52 atoms): 386 to 1,450 s each on 16 vCPUs (AMD EPYC, Intel Xeon).", "relaxations with the learned potential PET-MAD, 7 runs (48 to 52 atoms): 37 to 87 s each on 8 vCPUs (AMD EPYC, Intel Xeon).", "a film's single points in VASP, in r²SCAN+rVV10, r²SCAN, PBEsol and the LDA, with Bader's charges by critic2, 2 runs (48 to 52 atoms): 846 to 1,227 s each on 16 vCPUs (AMD EPYC).", "a film's one-shot HSE06 single point in VASP, after one in r²SCAN+rVV10, 2 runs (48 to 52 atoms): 612 to 923 s each on 16 vCPUs (AMD EPYC, Intel Xeon).", "a crystal's single points in VASP, in r²SCAN+rVV10, r²SCAN, PBEsol and the LDA, with Bader's charges by critic2 (12 atoms): 143 s on 8 vCPUs (Intel Xeon).", "a crystal's one-shot HSE06 single point in VASP, after one in r²SCAN+rVV10, 3 runs (12 atoms): 174 to 288 s each on 8 vCPUs (AMD EPYC).", "a crystal's single points in VASP, in r²SCAN+rVV10, r²SCAN, PBEsol and the LDA, with Bader's charges by critic2, 2 runs (12 atoms): 169 to 322 s each on 16 vCPUs (AMD EPYC).", "a film's HSE06 single point in VASP, after one in r²SCAN+rVV10 (48 atoms): 5,408 s on 32 vCPUs (Intel Xeon).", "a crystal's HSE06 single point in VASP, after one in r²SCAN+rVV10 (12 atoms): 976 s on 32 vCPUs (AMD EPYC).", "a molecule's r²SCAN+rVV10 relaxation in VASP, and its single points in the other functionals, 2 runs (2 to 3 atoms): 457 to 496 s each on 16 vCPUs (AMD EPYC)."]}